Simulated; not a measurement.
{"formula": "Rb2NaGaSb2", "space_group": "Ibam", "property": "band gap", "method": {"name": "HSE06, without phonons or spin–orbit coupling, but for the values that name the coupling", "program": "dft", "known_error": "In our tests on 150 semiconductors to which it gave 1 to 4 eV, HSE06 missed the measured gap by 0.3 eV on average, and was up to about 1 eV too narrow in ionic ones."}, "notes": ["HSE06's band edges were sought on its k-mesh, at points where the ground state's bands lie at or near their edges, and where its own levels pointed to a narrower gap. So a place that symmetry doesn't fix is usually taken from those bands, and is only rough.", "The change that spin–orbit coupling makes to the gap is from HSE06 made self-consistent with it.", "In our tests on 16 gaps under 4 eV, HSE06 with the coupling was 0.2 eV narrower than measured on average, and it can be 1 eV narrower in an ionic crystal.", "Coordinates of k are in the reciprocal axes of the conventional cell."], "structure": {"cell": {"a": 7.185, "b": 16.045, "c": 7.097}, "sites": [["Rb", "8j", 0.2348, 0.169, 0], ["Na", "4a", 0, 0, 0.25], ["Ga", "4b", 0.5, 0, 0.25], ["Sb", "8j", 0.2052, 0.4064, 0]], "relaxed_in": "r²SCAN+rVV10", "starting_structure": "a calculated one, made by putting other elements into a structure from the Materials Project or the Crystallography Open Database and relaxing it with the learned potential PET-OMat"}, "values": {"band_gap_eV": 1.27, "gap_type": "indirect", "valence_top_at": "near k = (0, 0.67, 0)", "conduction_bottom_at": "near k = (0, 1, 0.28)", "least_direct_gap_eV": 1.36, "least_direct_gap_at": "zone-boundary point k = (0, 1, 0)", "band_gap_with_spin_orbit_eV": 1.11, "least_direct_gap_with_spin_orbit_eV": 1.19}, "ground_state": {"method": "r²SCAN+rVV10", "program": "dft", "energy_above_hull_meV_per_atom": 0, "band_gap_eV": 0.96, "band_gap_with_spin_orbit_eV": 0.84, "magnetic_order": "none"}, "notes_on_the_results": {"notes": ["At their nearest, the two edges' k-points lie 0.28 Å⁻¹ apart."]}, "run_times": {"this_property": ["HSE06 single point with band energies (12 atoms, 48 k-points, bands at 6 k-points): 25 s on 32 vCPUs (Intel Xeon).", "HSE06 single point with band energies (12 atoms, 9 k-points, bands at 3 k-points): 14 s on 16 vCPUs (Intel Xeon).", "HSE06+SOC single point with band energies (12 atoms, 9 k-points, bands at 3 k-points): 87 s on 16 vCPUs (Intel Xeon).", "Together these used 40 vCPU-minutes."]}}